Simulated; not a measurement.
{"formula": "RbFe2I8", "space_group": "C2/m", "property": "altermagnetism and spin splitting", "method": {"name": "r²SCAN+U+rVV10 (U = 2.5 eV on Fe)", "program": "dft", "known_error": "Its classing of a given order agreed with a second analysis for all 137 antiferromagnets in our tests, so it is as sure as the calculated order and structure."}, "notes": ["The values leave out spin–orbit coupling.", "The remaining notes are on the crystal's structure and ground state.", "In our tests on five chlorides and bromides, the gap in r²SCAN with a U was up to 1.5 eV too narrow.", "With spin–orbit coupling a gap in r²SCAN+U+rVV10 is usually too narrow, so it needn't be nearer the real one than the gap without.", "r²SCAN+U+rVV10 can choose the wrong magnetic order, or give one to a crystal that really has none."], "caution": "The crystal's structure or ground state is in some doubt; see the notes after the results.", "structure": {"cell": {"a": 13.333, "b": 11.973, "c": 6.611, "beta": 101.23}, "sites": [["Rb", "2a", 0, 0, 0], ["Fe", "4i", 0.2385, 0, 0.6253], ["I", "4i", 0.2663, 0, 0.2561], ["I", "4i", 0.4347, 0, 0.7742], ["I", "8j", 0.1485, 0.1764, 0.7059]], "relaxed_in": "r²SCAN+U+rVV10 (U = 2.5 eV on Fe)", "starting_structure": "a calculated one from the Alexandria database"}, "values": {"is_altermagnet": false, "largest_spin_moment_within_a_sphere_μB": 3.76}, "ground_state": {"method": "r²SCAN+U+rVV10", "program": "dft", "energy_above_hull_meV_per_atom": 150, "magnetic_order": "antiferromagnetic"}, "notes_on_the_results": {"notes": ["In the calculated order, spins are opposed in all of the Fe–Fe pairs at 6.23 Å and in all at 6.25 Å. The real crystal's pattern can be another.", "It isn't an altermagnet, since a translation takes one spin's atoms to the other's, which makes the two spins' bands the same at every k-point. None of the orders that were searched is one.", "The remaining notes are on the crystal's structure and ground state.", "The crystal's relaxation moved far from the starting structure.", "The ground state's band edges weren't searched for again with spin–orbit coupling, so its gap with that may be too wide."]}}